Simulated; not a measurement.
{"formula": "YNb6Sn6", "space_group": "P6/mmm", "property": "surface energy and work function", "of": {"face": "(1 0 -1 0)", "terminations": ["YNb2Sn2, with 2 Sn at 1.67 Å beneath it as cut", "2 Sn, with 4 Nb at 0.83 Å beneath it as cut"]}, "method": {"name": "r²SCAN on a slab", "program": "dft", "known_error": "In our r²SCAN tests, work functions were 0.2 eV too low on average and up to 0.7 (37 faces of 16 crystals), and five elements' mean surface energies within 21% of measurement; compounds' are untested."}, "notes": ["The surface stress is rough: in our test on one face of a metal, it went from 0.8 to 1.9 N/m with the mesh and the thickness.", "The cut breaks 14.4 Nb–Sn (2.92 to 2.98 Å), 7.2 Nb–Nb (2.89 Å), 5.4 Y–Sn (3.34 Å) and 3.6 Sn–Sn (3.34 Å) bonds per nm², for the two new faces together.", "The slab's two sides differ, so its energy and stress are their means, and any pair of numbers is in the order of the terminations.", "The slab is bare and stoichiometric. A learned potential (PET-OMat) chose its cut and starting positions, from which r²SCAN relaxed it, with its middle held. A reconstruction may have been missed, and no other thickness was tried.", "The values leave out spin–orbit coupling."], "structure": {"cell": {"a": 5.779, "c": 9.613}, "sites": [["Y", "1a", 0, 0, 0], ["Nb", "6i", 0.5, 0, 0.2496], ["Sn", "2c", "1/3", "2/3", 0], ["Sn", "2d", "1/3", "2/3", 0.5], ["Sn", "2e", 0, 0, 0.3252]], "relaxed_in": "r²SCAN", "starting_structure": "a measured one from the Crystallography Open Database", "slab": {"atoms": 39, "thickness_A": 15.0, "surface_cell": {"a": 5.78, "b": 9.61, "gamma": 90.0}}}, "values": {"mean_surface_energy_J_per_m2": 1.67, "work_function_eV": [3.9, 4.19], "mean_tensile_surface_stress_averaged_over_directions_N_per_m": 0.8, "outer_atoms_move_out_from_slab_middle_A": [{"Y": -0.2, "Sn": 0.09, "Nb": -0.15}, {"Sn": -0.11}]}, "ground_state": {"method": "r²SCAN", "program": "dft", "energy_above_hull_meV_per_atom": 0, "magnetic_order": "none"}, "run_times": {"this_property": ["The learned potential PET-OMat, first guess at the structure, which DFT may not use (13 atoms): 9 s on 4 vCPUs (AMD EPYC).", "The learned potential PET-OMat, screening and relaxations of candidate slabs, 3 runs (at most 112 atoms): from 59 s (1 face) to 4.1 min (12 faces) on 16 vCPUs, summing to 6.3 min.", "r²SCAN relaxation in a fixed cell, 4 runs (cell with vacuum): from 20 s (26 atoms, 49 k-points, 4 steps) to 75 s (52 atoms, 28 k-points, 5 steps) on 16 vCPUs (AMD EPYC), summing to 3.6 min.", "r²SCAN single point, 8 runs: from 10 s (13 atoms, 700 k-points) to 99 s (52 atoms, 60 k-points, cell with vacuum) on 16 vCPUs, summing to 6.7 min.", "Together these used 4.4 vCPU-hours.", "These runs were for 4 cuts of its faces together."]}}